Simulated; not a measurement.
{"formula": "Mn3Fe9C4", "space_group": "P1", "property": "electric field gradients and quadrupole couplings", "method": {"name": "r²SCAN", "program": "dft", "known_error": "In our tests on 74 crystals, none a known magnet or with a U, 83 quadrupole couplings lay typically 10% from the measured ones, but small ones can be far off, and in four salts with nearly degenerate d orbitals Fe's Mössbauer splittings were mostly 1.6 to 3 times too large."}, "notes": ["The gradients are for atoms at rest. Vzz is the tensor's principal value of largest size. A coupling is the size of eQVzz/h, for the isotope's tabulated quadrupole moment Q (Stone, IAEA, INDC(NDS)-0833, 2021). A site's number counts its element's sites in the structure's order.", "The gradients are those of the magnetic state, whose order, uneven filling of the orbitals or slight distortion can give a site a gradient or an asymmetry that the structure's symmetry forbids. Where it makes a site's atoms differ, the largest is given. An NQR line leaves out the hyperfine field of that order, which would split it.", "The remaining notes are on the crystal's structure and ground state.", "r²SCAN puts the magnetic metals Cr, Fe and Co too low in energy beside many of their compounds, so one that has been made can seem unstable, most of all where that element is among its competing phases.", "r²SCAN can give a metal moments that are too large, or that the real one lacks, and can choose the wrong order."], "caution": "Some of these results are doubtful; see the notes after them.", "structure": {"cell": {"a": 4.686, "b": 5.162, "c": 6.585, "alpha": 90.02, "beta": 85.82, "gamma": 90.06}, "sites": [["Mn", "1a", 0, 0, 0], ["Mn", "1a", 0.1864, 0.503, 0.6338], ["Mn", "1a", 0.6918, 0.6513, 0.5029], ["Fe", "1a", 0.1691, 0.4924, 1.0043], ["Fe", "1a", 0.1857, 0.7812, 0.3033], ["Fe", "1a", 0.5086, 0.8658, 0.8372], ["Fe", "1a", 0.5104, 0.1538, 0.144], ["Fe", "1a", 0.5101, 0.1356, 0.5115], ["Fe", "1a", 0.6823, 0.6347, 0.1299], ["Fe", "1a", 0.6642, 0.3606, 0.8157], ["Fe", "1a", 1.0241, 0.2799, 0.3234], ["Fe", "1a", 1.0112, 1, 0.6252], ["C", "1a", 0.2836, 0.193, 0.808], ["C", "1a", 0.4062, 0.4535, 0.3433], ["C", "1a", 0.7983, 0.949, 0.308], ["C", "1a", 0.8854, 0.6927, 0.8136]], "relaxed_in": "r²SCAN", "starting_structure": "a calculated one from the Alexandria database"}, "values": {"sites": {"Mn1": {"Vzz_1e21_V_per_m2": 1.97, "asymmetry": 0.14, "Vzz_axis": "at 87° to its shortest bond (to C)", "isotope": "55Mn", "quadrupole_coupling_size_MHz": 15.7, "highest_NQR_line_MHz": 4.7}, "Mn2": {"Vzz_1e21_V_per_m2": 3.0, "asymmetry": 0.28, "Vzz_axis": "at 86° to its shortest bond (to C)", "isotope": "55Mn", "quadrupole_coupling_size_MHz": 24.0, "highest_NQR_line_MHz": 7.08}, "Mn3": {"Vzz_1e21_V_per_m2": -2.58, "asymmetry": 0.93, "Vzz_axis": "at 77° to its shortest bond (to C)", "isotope": "55Mn", "quadrupole_coupling_size_MHz": 20.6, "highest_NQR_line_MHz": 5.5}, "Fe1": {"Vzz_1e21_V_per_m2": 3.94, "asymmetry": 0.94}, "Fe2": {"Vzz_1e21_V_per_m2": 3.86, "asymmetry": 0.34}, "Fe3": {"Vzz_1e21_V_per_m2": 3.73, "asymmetry": 0.29}, "Fe4": {"Vzz_1e21_V_per_m2": -3.95, "asymmetry": 0.7}, "Fe5": {"Vzz_1e21_V_per_m2": 2.5, "asymmetry": 0.69}, "Fe6": {"Vzz_1e21_V_per_m2": -2.34, "asymmetry": 0.78}, "Fe7": {"Vzz_1e21_V_per_m2": 3.71, "asymmetry": 0.13}, "Fe8": {"Vzz_1e21_V_per_m2": 3.96, "asymmetry": 0.51}, "Fe9": {"Vzz_1e21_V_per_m2": 3.67, "asymmetry": 0.69}, "C1": {"Vzz_1e21_V_per_m2": -1.01, "asymmetry": 0.98}, "C2": {"Vzz_1e21_V_per_m2": -0.6, "asymmetry": 0.72}, "C3": {"Vzz_1e21_V_per_m2": 0.92, "asymmetry": 0.65}, "C4": {"Vzz_1e21_V_per_m2": 1.03, "asymmetry": 0.9}}}, "ground_state": {"method": "r²SCAN", "program": "dft", "energy_above_hull_meV_per_atom": 147, "magnetic_order": "ferromagnetic"}, "notes_on_the_results": {"notes": ["By Löwdin's projections, Mn1's d orbitals hold 5.80 electrons, and dxy + dx²−y² − (dxz + dyz)/2 − dz² is −0.04, with z along the axis of Vzz; Mn2's d orbitals hold 5.80 electrons, and dxy + dx²−y² − (dxz + dyz)/2 − dz² is −0.02, with z along the axis of Vzz; Mn3's d orbitals hold 5.80 electrons, and dxy + dx²−y² − (dxz + dyz)/2 − dz² is −0.05, with z along the axis of Vzz. These counts move charge from anions to cations, so they compare only between sites with like neighbours, and to about 0.03 electron. A positive imbalance makes Vzz more positive, but uneven p orbitals, which aren't counted, often outweigh it.", "At Fe1, Fe2, Fe3, Fe4, Fe5, Fe6, Fe7, Fe8, Fe9, C1, C2, C3 and C4, a coarser mesh of k-points may change the gradient by up to a quarter, or by 0.04 × 10²¹ V/m² where it is small.", "Where the asymmetry is near 1, Vzz's sign and axis say little."]}, "run_times": {"this_property": ["r²SCAN single point with electric field gradients, 2 runs (16 atoms, spin-polarised): 5.1 min (540 k-points) and 7.8 min (1,232 k-points) on 16 vCPUs.", "r²SCAN single point (16 atoms, 540 k-points, spin-polarised): 3.4 min on 16 vCPUs (AMD EPYC).", "Together these used 4.4 vCPU-hours."]}}